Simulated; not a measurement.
{"formula": "TiCoCu", "space_group": "Cmcm", "property": "magnetic ordering temperature, exchange couplings and magnons", "method": {"name": "r²SCAN linear response, with a classical Monte Carlo", "program": "The DFT code and UppASD 6.0.2"}, "notes": ["The spins are turned slightly, with all the electrons free to relax, and the energy is mapped on E = −Σ J e·e over pairs of unit vectors, so a positive J favours parallel spins.", "The model leaves out anisotropy, which can hold a collinear order against a small gain.", "The Curie–Weiss temperature is much rougher than an ordering temperature, and can have the wrong sign where couplings compete.", "A coupling's neighbours are the number of such pairs that an atom of its first site has, on average.", "The remaining notes are on the crystal's structure and ground state.", "r²SCAN puts the magnetic metals Cr, Fe and Co too low in energy beside many of their compounds, so one that has been made can seem unstable, most of all where that element is among its competing phases.", "r²SCAN can give a metal moments that are too large, or that the real one lacks, and can choose the wrong order."], "caution": "Some of these results are doubtful; see the notes after them.", "values": {"neel_temperature_K": null, "mean_field_temperature_K": null, "curie_weiss_temperature_K": 155, "model_keeps_the_order": false, "magnon_bandwidth_meV": null, "mean_spins_by_hirshfeld_partitioning_μB": {"Co": 0.96}, "chief_couplings": [{"pair": "Co–Co", "distance_Å": 2.72, "neighbours": 2, "spins": "parallel", "J_meV": 7.6}, {"pair": "Co–Co", "distance_Å": 3.01, "neighbours": 2, "spins": "parallel", "J_meV": 19.1}, {"pair": "Co–Co", "distance_Å": 4.0, "neighbours": 2, "spins": "parallel", "J_meV": 2.0}, {"pair": "Co–Co", "distance_Å": 4.06, "neighbours": 4, "spins": "parallel", "J_meV": -3.5}, {"pair": "Co–Co", "distance_Å": 5.06, "neighbours": 4, "spins": "opposed", "J_meV": -5.8}, {"pair": "Co–Co", "distance_Å": 6.02, "neighbours": 2, "spins": "parallel", "J_meV": 6.5}]}, "structure": {"cell": {"a": 3.012, "b": 12.499, "c": 4.002}, "sites": [["Ti", "4c", 0, 0.0887, 0.25], ["Co", "4c", 0, 0.426, 0.25], ["Cu", "4c", 0, 0.7605, 0.25]], "relaxed_in": "r²SCAN", "starting_structure": "a calculated one from the Alexandria database"}, "ground_state": {"method": "r²SCAN", "program": "dft", "energy_above_hull_meV_per_atom": 64, "magnetic_order": "antiferromagnetic"}, "notes_on_the_results": {"notes": ["In this calculation it is a metal. The moment on Ti (0.38 μB) counts as induced, and not as a spin. Induced moments are by Hirshfeld's partitioning. The spins of Co are given the atoms' own moments, by Hirshfeld's partitioning, since the DFT code's figure for the moment that turns with each is much smaller, or of the other sign. The magnons depend on that choice, and are rough.", "All of one atom's couplings add up to: Co +72.6 meV. In such a sum each counts as positive where it favours this order. The model fades them out between 12 and 24 Å, and each sum is of the faded ones, though the chief couplings are given whole. In the model, parallel spins lie 16 meV per spin above this order, with the structure held.", "Cooled in UppASD, the model ends in a spiral or canted state, 2.8 meV per spin below this order. That gain is 7.2% of the cooled state's energy. In that state the Co–Co pairs at 2.72 Å that are parallel in this order have a mean cosine of −0.28, and the Co–Co pairs at 4.06 Å that are parallel in this order have a mean cosine of −0.28.", "In a classical Monte Carlo (UppASD) the cooled state orders at 185 K, against 303 K in mean field. Since that state isn't the collinear order that was calculated, neither of its temperatures is given as a value. Couplings from small turns may not hold so far from the calculated order, so they suggest only that turning some spins would lower it. Moments this small change their size as they turn, which the model leaves out, so the temperatures may be wrong by a factor of two or more.", "The response is on a k-mesh of 576 points, with a smearing of 0.1 eV.", "A metal's distant couplings converge slowly. In our test on 142 metals of up to 16 atoms, by the force theorem, a k-mesh 1.5 times as fine, with the couplings faded out by 36 Å, changed the mean-field temperature by a median 1%. It changed those stiffnesses and magnon speeds that we would give as values by a median 3%, and one in ten by over 14%, and it reversed the order's stability against small turns in 9 of the metals.", "The remaining notes are on the crystal's structure and ground state.", "Learned potentials relaxed some other structures of this formula and put them higher, and DFT didn't calculate them, so one may still be lower."]}, "run_times": {"this_property": ["r²SCAN single point (12 atoms, 112 k-points, spin-polarised, light settings): 15 s on 4 vCPUs (AMD EPYC).", "r²SCAN single point with exchange couplings (12 atoms, 576 k-points, spin-polarised): 6.6 min on 16 vCPUs (Intel Xeon).", "UppASD, classical Heisenberg Monte Carlo temperature scan with the model's ground state (4 spins and 3,092 couplings per cell, supercells of some thousands of spins): 16 min on 4 vCPUs (AMD EPYC).", "Together these used 2.9 vCPU-hours."]}}